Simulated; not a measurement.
{"formula": "Ca4AsI5", "space_group": "C2/m", "property": "Bader charges", "method": {"name": "r²SCAN+rVV10, with Bader's analysis of the density", "program": "our DFT code", "known_error": "In our tests on over 100 crystals, our DFT code's and VASP's mean charges of an element differed by 0.01 e in the median, and by about 0.3 e at most, in perchlorates, where our DFT code's match a calculation with all the electrons."}, "notes": ["A Bader charge is not an oxidation state: in a salt it's usually smaller, and in an alloy it also counts how the atoms share the space.", "Our own script averages the atoms' charges, and gives any maximum of the density on a bond between two like atoms of a non-metal or metalloid to those atoms.", "The values leave out spin–orbit coupling.", "The remaining notes are on the crystal's structure and ground state.", "The gap of a halide in r²SCAN+rVV10 is typically 25 to 35% too narrow, by our tests."], "values": {"mean_charges_e": {"Ca": 1.49, "As": -2.03, "I": -0.78}, "mean_basin_volumes_Å3": {"Ca": 14.6, "As": 43.3, "I": 50.7}}, "structure": {"cell": {"a": 19.235, "b": 4.385, "c": 8.723, "beta": 103.72}, "sites": [["Ca", "4i", 0.1551, 0, 0.0865], ["Ca", "4i", 0.4978, 0, 0.7738], ["As", "2a", 0, 0, 0], ["I", "2c", 0, 0, 0.5], ["I", "4i", 0.3302, 0, 0.1672], ["I", "4i", 0.3307, 0, 0.6575]], "relaxed_in": "r²SCAN+rVV10", "starting_structure": "a calculated one from the Alexandria database"}, "ground_state": {"method": "r²SCAN+rVV10", "program": "our DFT code", "energy_above_hull_meV_per_atom": 8, "magnetic_order": "none"}, "run_times": {"this_property": ["Our DFT code, r²SCAN+rVV10 single point with Bader charges (10 atoms, 120 k-points): 11 s on 16 vCPUs (AMD EPYC)."]}}